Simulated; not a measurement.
{"formula": "Cd4Te3Se", "space_group": "R3m", "property": "point defect", "of": {"defect": "Se on Cd's site", "site": ["Cd", "3a", 0, 0, 0.7424]}, "method": {"name": "HSE06 supercell at one k-point, with the atoms held where r²SCAN+rVV10 left them after a search in PBEsol, and corrected for its size", "program": "VASP 6.6.1, with our DFT code for the band gap and the permittivities, and pydefect 0.10.1 for the correction", "known_error": "This sort of defect wasn't checked systematically, but donors' levels deeper than 0.1 eV were 0.3 eV from measured ones on average, and anion vacancies' 0.5 eV."}, "notes": ["Charges from +4 to 0 were calculated, in a supercell of 56 atoms whose images lie 12.0 Å apart. There, at one mean-value k-point, away from Γ, VASP relaxed 19 defect structures with PBEsol, and then, with r²SCAN+rVV10, the best at each charge that the defect held. A relaxation stops, often at its first step in the second functional, once it is predicted to gain under 4 meV more in the first or 8 meV in the second, and that gain is counted. One that runs out of steps may have up to 50 meV left. The size correction (after Kumagai and Oba) uses a static permittivity of 10.5 to 10.6 by axis. Of three sites it is on the one that is lowest at a charge of +4, by 0.43 and 0.52 eV in PBEsol. Its other charges were started only there, and on another site its levels may differ. Of the four sites that Cd has, only three were calculated.", "The remaining notes are on the crystal's structure and ground state.", "Without spin–orbit coupling, a narrow gap in r²SCAN+rVV10 of a compound of Sb, Te, Hg or Tl can be too wide as well as too narrow.", "With spin–orbit coupling a gap in r²SCAN+rVV10 is usually too narrow, so it needn't be nearer the real one than the gap without."], "caution": "Some of these results are doubtful; see the notes after them.", "structure": {"cell": {"a": 4.536, "c": 44.43}, "sites": [["Cd", "3a", 0, 0, 0], ["Cd", "3a", 0, 0, 0.2473], ["Cd", "3a", 0, 0, 0.4948], ["Cd", "3a", 0, 0, 0.7424], ["Te", "3a", 0, 0, 0.184], ["Te", "3a", 0, 0, 0.4315], ["Te", "3a", 0, 0, 0.9364], ["Se", "3a", 0, 0, 0.6829]], "relaxed_in": "r²SCAN+rVV10", "starting_structure": "a calculated one from the Alexandria database"}, "values": {"host_band_gap_eV": 1.19, "stable_charges": [1, 0], "further_charges_may_be_stable": true, "transition_levels": [{"charges": "+1/0", "above_valence_band_eV": 0.13, "below_conduction_band_eV": 1.06}]}, "ground_state": {"method": "r²SCAN+rVV10", "program": "our DFT code", "energy_above_hull_meV_per_atom": 14, "magnetic_order": "none"}, "notes_on_the_results": {"notes": ["VASP then ran HSE06 on three of the defect's structures and on the perfect cell, with the atoms held. Those are the states that were stable in r²SCAN or might become so, and the hybrid hasn't tested any other charge. The valence-band top is the perfect cell's highest level, moved by r²SCAN's step from its k-point to the true top, and the gap of 1.2 eV is HSE06's by our DFT code. These values leave out spin–orbit coupling, which narrows the ground state's gap by 0.26 eV.", "As the Fermi level rises through the gap, the defect's charge goes from +1 to 0. (+1/0) lies 0.13 eV above the valence-band top and 1.06 eV below the conduction-band bottom. No negative state was found to be stable in the gap.", "Counting from the valence-band top, the study from r²SCAN+rVV10's energies, in the same gap, has (+1/0) at 0.16 eV.", "At a charge of +1, with one unpaired electron and 78% of the atoms' spin on one Te and one Se, it has 1 Se at 2.60 Å and 3 Te at 2.75 to 3.26 Å, where Cd had 1 Se at 2.64 Å and 3 Te at 2.80 Å, and lies 0.6 Å off the site. At a charge of 0, it has 3 Te at 2.74 to 2.77 Å, where Cd had 1 Se at 2.64 Å and 3 Te at 2.80 Å (of which 1 Se is now 3.55 Å away), and lies 1.1 Å off the site.", "No run was made at a negative charge, since the search stops where PBEsol shows no level of the defect's own for more electrons, so such a state isn't ruled out.", "Places off the site weren't searched at a charge of +4, and so small an ion may lie lower at one. Only the nearest neighbours are listed, so longer bonds may be left out.", "The remaining notes are on the crystal's structure and ground state.", "Another structure of this formula, one from the Materials Project in space group Pmm2, lies 6 meV per atom below the crystal."]}, "run_times": {"this_property": ["Our DFT code, r²SCAN single point, 2 runs (8 atoms): 11 s (49 k-points) and 16 s (128 k-points) on 4 vCPUs (AMD EPYC).", "Our DFT code, r²SCAN single point with band energies, 3 runs (8 atoms, 100 k-points): from 12 s (bands at 3 k-points) to 24 s (bands at 59 k-points) on 4 vCPUs, summing to 59 s.", "Our DFT code, HSE06 single point (8 atoms, 100 k-points): 95 s on 16 vCPUs (AMD EPYC).", "Our DFT code, r²SCAN DFPT Γ-point phonons, permittivity and Born charges with their ground state (8 atoms, 100 k-points, 675-point k-mesh for the density and further k-points of its own for the field's response): 1.9 min on 16 vCPUs (AMD EPYC).", "pydefect, finite-size charge corrections, 18 runs: 2 to 3 s each on 4 vCPUs, summing to 47 s.", "Its runs, timed or not, include those on the perfect crystal, and the semilocal search for the defect's structures."]}}